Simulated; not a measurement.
{"formula": "BaWTeO5F2", "space_group": "P2_1/c", "property": "doping limits", "method": {"name": "r²SCAN supercells of the charged native defects, at one k-point, corrected for their size, and set against HSE06's band edges", "program": "VASP 6.6.1, with our DFT code for the band edges and the permittivity, and pydefect 0.10.1 for the correction", "known_error": "Where two crystals' limits differed by 0.75 eV or more, the one with the lower value had reached the higher measured carrier density in 26 of 26 p-type pairs, mostly against three oxides, and 36 of 47 n-type ones, and in wide gaps the limits can be too hopeful by 0.7 eV or more."}, "notes": ["A limit is the Fermi level at which the first of these native defects costs nothing, and says nothing of whether a dopant dissolves or is shallow. The growth may be as rich in F as the element is at 0 K, and isn't limited by the hot gas.", "The remaining notes are on the crystal's structure and ground state.", "In a wide-gap oxide of Ti, V, Nb, Ta, Mo or W, the gap in r²SCAN is typically 0 to 15% below the measured edge of absorption, by our tests."], "structure": {"cell": {"a": 5.488, "b": 9.968, "c": 12.33, "beta": 115.14}, "sites": [["Ba", "4e", 0.0793, 0.044, 0.3378], ["W", "4e", 0.3875, 0.2349, 0.641], ["Te", "4e", 0.4287, 0.6114, 0.5714], ["O", "4e", 0.2657, 0.736, 0.7684], ["O", "4e", 0.2885, 0.0984, 0.15], ["O", "4e", 0.2925, 0.1617, 0.7588], ["O", "4e", 0.2897, 0.5147, 0.408], ["O", "4e", 0.4083, 0.2495, 0.9852], ["F", "4e", 0.0002, 0.6715, 0.9718], ["F", "4e", 0.4163, 0.0309, 0.5999]], "relaxed_in": "r²SCAN", "starting_structure": "a measured one from the Crystallography Open Database"}, "values": {"host_band_gap_eV": 4.53, "p_type_limit_above_valence_band_eV": null, "n_type_limit_below_conduction_band_eV": 1.11, "growth_for_these_limits": "the best for each doping"}, "ground_state": {"method": "r²SCAN", "program": "our DFT code", "energy_above_hull_meV_per_atom": 0, "magnetic_order": "none"}, "notes_on_the_results": {"notes": ["The limits are from vacancies of Ba, W, Te, O and F; the vacancy of a whole Te₂O₆ ion; interstitial Ba, W, Te, O and F; the antisites F on O, F on Ba, F on Te, F on W, O on Ba, O on Te, O on W, Ba on F, Ba on O, Te on F, Te on O, Te on Ba, W on F, W on O, W on Ba, W on Te, O on F, Ba on Te and Te on W. Of the sites of O, only three were calculated. Net charges are in brackets, with any spin. With its electrons paired, each is taken at its usual charges, or, if it has none, at growing charges of both signs, up to one that is too great for it, and beyond 4 only as far as its ions' full charges lead. Unpaired electrons are tried where one of those states has a level for them. A listed state needn't be the defect's stable one anywhere in the gap, and at a high charge may include carriers that the host traps beside it. No molecular ion was calculated as an interstitial. The supercell has 80 atoms, and its images lie 11.0 Å apart. There, at one mean-value k-point, away from Γ, VASP relaxed 290 defect structures with PBEsol, and then, with r²SCAN, each defect's best at each charge that it held. A relaxation stops, often at its first step in the second functional, once it is predicted to gain under 4 meV more in the first or 8 meV in the second, and that gain is counted. One that runs out of steps may have up to 50 meV left. The size correction (after Kumagai and Oba) uses a static permittivity of 8 to 27 by axis.", "Aligned by the mean electrostatic potential, HSE06's valence-band top lies 0.53 eV below r²SCAN's, and its conduction-band bottom 0.42 eV above r²SCAN's, whose gap is 3.58 eV with the supercell's settings. These values leave out spin–orbit coupling, which narrows the ground state's gap by 0.05 eV. HSE06 can make a gap this wide too narrow, and both limits too hopeful. In our tests the limits were up to 0.7 eV too hopeful in main-group oxides and nitrides, and the gaps fell shortest in salts, while those of titanates and a tantalate were about right. The chemical potentials are bounded by the crystal's competing phases, calculated in our DFT code with r²SCAN at 0 K, and by O₂ at 1000 K and 1 bar, with free energies from CODATA and the NIST-JANAF tables. Any lower form of its own formula is ignored.", "p-type limit: not settled, since a calculation gave no energy for interstitial Te (6+), which might pin first. The structures that did settle put it at 1.49 eV or more, counted from the valence-band top into the gap. With the Fermi level at that value, the O vacancy (2+) and the F vacancy (+) cost nothing. This is with chemical potentials, counted from the elements at 0 K, of −6.56 eV for Ba, −6.20 eV for W, −0.97 eV for Te, −1.10 eV for O and −2.98 eV for F, in equilibrium with O₂ gas at 1000 K and 1 bar, solid TeO₂ from the Materials Project and solid Ba₂WO₃F₄ from the Materials Project.", "In that growth, with the Fermi level at the valence-band top, the formation energies, in the order in which the donors would pin it, are −2.98 eV for the O vacancy (2+), −1.49 eV for the F vacancy (+), −1.41 eV for F on O (+), −4.82 eV for interstitial Te (4+), −7.17 eV for Te on O (6+), −5.01 eV for Te on O (5+, spin 1/2), −4.91 eV for interstitial Te (5+, spin 1/2), −1.88 eV for Te on Ba (2+), −5.35 eV for interstitial W (6+), −3.45 eV for Ba on O (4+), −2.47 eV for interstitial Te (3+, spin 1/2), −3.06 eV for Te on O (4+), −1.43 eV for W on Te (2+), −3.46 eV for Te on F (5+), −3.34 eV for interstitial W (5+, spin 1/2), −5.25 eV for W on O (8+), −2.53 eV for W on Ba (4+), −2.43 eV for the Te₂O₆ vacancy (4+), −2.38 eV for Te on F (4+, spin 1/2), −3.92 eV for W on O (7+, spin 1/2), −3.34 eV for W on O (6+), −1.61 eV for Ba on F (3+), −1.51 eV for Te on F (3+), −1.40 eV for interstitial Ba (3+, spin 1/2), −2.80 eV for W on F (7+), −0.77 eV for interstitial Ba (2+), −1.07 eV for Te on O (3+, spin 1/2), −1.73 eV for W on F (6+, spin 1/2), −1.35 eV for W on O (5+, spin 1/2), −0.73 eV for Ba on O (3+, spin 1/2), −0.66 eV for W on F (5+), −0.30 eV for W on Ba (3+, spin 1/2), 0.21 eV for W on F (4+, spin 1/2), 0.07 eV for the O vacancy (+, spin 1/2), 0.69 eV for the Te₂O₆ vacancy (3+, spin 1/2), 0.98 eV for W on O (4+), 0.64 eV for Te on F (2+, spin 1/2), 0.85 eV for Te on O (2+), 1.23 eV for Ba on O (2+), 0.84 eV for Te on Ba (+, spin 1/2), 2.65 eV for W on F (3+), 3.58 eV for O on W (4+), 3.18 eV for O on W (3+, spin 1/2), 3.19 eV for W on O (3+, spin 1/2), 1.18 eV for interstitial F (+), 4.38 eV for O on Ba (3+, spin 1/2), 1.61 eV for W on Te (+, spin 1/2), 6.30 eV for F on Ba (3+), 4.62 eV for O on Ba (2+), 2.44 eV for Te on F (+), 5.00 eV for W on F (2+, spin 1/2), 5.06 eV for O on Te (2+, spin 1), 5.19 eV for O on W (2+), 5.92 eV for F on W (2+, spin 1/2), 3.15 eV for Te on O (+, spin 1/2), 6.42 eV for W on O (2+), 7.25 eV for F on Ba (2+, spin 1/2), 5.59 eV for O on Ba (+, spin 1/2), 5.82 eV for O on Te (+, spin 1/2), 6.62 eV for O on W (+, spin 1/2), 6.73 eV for F on W (+), 6.78 eV for F on Te (+), 7.95 eV for F on Ba (+), 8.90 eV for W on O (+, spin 1/2) and 9.67 eV for W on F (+). Where a defect costs more at a greater charge, by these energies it never takes that charge with the Fermi level in the gap. For a lower form of interstitial F (+), a lower form of F on Ba (+), F on Te (3+), F on W (3+), O on Ba (4+), O on Te (4+), a lower form of O on W (4+), Te on Ba (4+), a lower form of W on F (7+), a lower form of W on O (2+), a lower form of W on O (4+), a lower form of W on O (8+) and a lower form of W on O (7+, spin 1/2) there is only a rough estimate from PBEsol, by which each would pin the Fermi level later. Around the O vacancy (2+), its 2 nearest Te (at first 1.92 to 2.07 Å away) move by 0.1 to 0.4 Å outwards.", "n-type limit: 1.11 eV, counted from the conduction-band bottom into the gap. With the Fermi level there, the Ba vacancy (2−) and O on F (−) cost nothing. This is in the growth that favours n-type doping most, with chemical potentials, counted from the elements at 0 K, of −6.69 eV for Ba, −4.30 eV for W, 0.00 eV for Te, −1.65 eV for O and −2.98 eV for F, in equilibrium with elemental Te, solid WO₃ from the Materials Project and solid Ba₂WO₃F₄ from the Materials Project.", "In that growth, with the Fermi level at the conduction-band bottom, the formation energies, in the order in which the acceptors would pin it, are −2.21 eV for the Ba vacancy (2−), −1.11 eV for O on F (−), −2.06 eV for Te on W (2−), −2.98 eV for the Te vacancy (4−), −1.99 eV for F on Ba (3−), −3.89 eV for the W vacancy (6−), −1.26 eV for interstitial O (2−), −1.22 eV for Ba on Te (2−), −2.21 eV for the W vacancy (5−, spin 1/2), −2.17 eV for F on Te (5−), −1.01 eV for the Te vacancy (3−, spin 1/2), −1.35 eV for O on W (6−), −0.16 eV for interstitial F (−), −0.65 eV for O on W (5−, spin 1/2), −0.10 eV for Te on W (−, spin 1/2), −0.07 eV for F on Te (4−, spin 1/2), 0.01 eV for O on Te (4−), 0.07 eV for F on W (5−), 1.28 eV for O on W (4−), 2.20 eV for F on W (4−, spin 1/2), 1.65 eV for F on Te (3−), 1.26 eV for O on Ba (2−), 1.27 eV for F on Ba (2−, spin 1/2), 2.02 eV for O on Te (3−, spin 1/2), 2.75 eV for O on W (3−, spin 1/2), 2.04 eV for Te on O (2−), 3.39 eV for F on W (3−), 1.25 eV for interstitial O (−, spin 1/2), 1.68 eV for Ba on Te (−, spin 1/2), 3.37 eV for O on Te (2−), 4.30 eV for F on Te (2−, spin 1/2), 2.18 eV for Te on F (−), 7.05 eV for W on O (3−, spin 1/2), 4.93 eV for F on W (2−, spin 1/2), 2.73 eV for Te on O (−, spin 1/2), 5.48 eV for O on W (2−), 3.26 eV for O on Ba (−, spin 1/2), 3.57 eV for F on Ba (−), 11.12 eV for W on F (3−), 7.45 eV for W on O (2−, spin 1), 10.36 eV for W on F (2−, spin 1/2), 5.58 eV for O on Te (−, spin 1/2), 6.31 eV for F on Te (−), 7.86 eV for W on O (−, spin 1/2), 8.07 eV for F on W (−), 8.65 eV for O on W (−, spin 1/2) and 10.42 eV for W on F (−). Where a defect costs more at a greater charge, by these energies it never takes that charge with the Fermi level in the gap. For F on W (7−), O on Ba (4−), Te on O (4−), a lower form of W on F (−), a lower form of W on F (3−), a lower form of W on O (2−, spin 1) and W on O (4−) there is only a rough estimate from PBEsol, by which each would pin the Fermi level later. Around the Ba vacancy (2−), its 5 nearest F (at first 2.65 to 3.21 Å away) move by up to 0.3 Å outwards, and its 6 nearest O (at first 2.78 to 3.21 Å away) move about 0.1 Å outwards.", "Ba on F (+), the F vacancy (−), O on Te (6−), O on Te (5−), O on W (8−), O on W (7−), Ba on F (−), Ba on O (2−), Ba on O (−), Te on F (3−) and Te on F (2−) are left out, since each doesn't hold that charge here, and gives electrons to the conduction band or to distant atoms. Whether a defect holds a charge was tested only in PBEsol or r²SCAN, so a state that is left out might be held with the Fermi level between r²SCAN's band edge and HSE06's. One of the runs for each of F on Ba (3+), O on Ba (2+), O on Te (2+, spin 1), W on O (8+) and O on Te (4−) gave no usable energy, so a cheaper form may have been missed."]}, "run_times": {"this_property": ["Our DFT code, r²SCAN single point (40 atoms, 16 k-points): 24 s on 4 vCPUs (AMD EPYC).", "Our DFT code, HSE06 single point with band energies (40 atoms, 8 k-points, bands at 1 k-point): 5.1 min on 16 vCPUs (AMD EPYC).", "Our DFT code, r²SCAN single point with band energies (40 atoms, 45 k-points, bands at 4 k-points): 18 s on 16 vCPUs (AMD EPYC).", "Our DFT code, r²SCAN DFPT Γ-point phonons, permittivity and Born charges with their ground state (40 atoms, 16 k-points, further k-points of its own for the field's response): 2.2 min on 16 vCPUs (AMD EPYC).", "pydefect, finite-size charge corrections, 398 runs: 2 to 4 s each on 4 vCPUs, summing to 16 min.", "Its runs, timed or not, include those on the perfect crystal, and any on an element, but not those behind its hull of competing phases."]}}